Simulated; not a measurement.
{"property": "core-level binding energies and their shifts (XPS)", "surface": "hydroxylated α-Al₂O₃(0001), with 15.3 bridging OH per nm²", "species": "What this step leaves on the surface.", "step": "First ligand exchange, on hydroxylated α-Al₂O₃(0001), with 15.3 bridging OH per nm²: AlCl₃ monomer binds at O–H and loses Cl as HCl", "equation": "O–H* + AlCl₃ → O–AlCl₂* + HCl", "notation": "A star marks what is bound to the surface. AlCl₃ arrives as a monomer. Such compounds can form dimers or chains, and the energies leave out what it takes to part those.", "molecules": ["AlCl₃, aluminium trichloride", "HCl, hydrogen chloride"], "structure_from": "r²SCAN+rVV10 in our DFT code relaxed it, after a search with a learned potential. In that functional the step's energy is -1.84 eV, where a negative one is downhill. That doesn't show that the step occurs, and the product may have lower forms.", "series": ["Core levels after a step on several surfaces: AlCl₃ monomer binds at X–H and loses Cl as HCl, changing the surface", "Core levels after a step on hydroxylated α-Al₂O₃(0001), with 15.3 bridging OH per nm²: MCl₃ binds at O–H and loses Cl as HCl, changing the central atom M", "Core levels after a step on hydroxylated α-Al₂O₃(0001), with 15.3 bridging OH per nm²: AlL₃ binds at O–H and loses L as HL, changing the ligand L", "Core levels after a step on hydroxylated α-Al₂O₃(0001), with 15.3 bridging OH per nm²: a precursor of Al binds at O–H and loses Cl as HCl, changing the rest of the precursor", "Core levels after a step on hydroxylated α-Al₂O₃(0001), with 15.3 bridging OH per nm²: AlCl₃ monomer loses one Cl after another, the first as it arrives from the gas, changing the number of ligands already lost"], "slab": "The slab was cut from the bulk crystal, with 4 Al–O₃–Al layers, of which the lowest is held. Each outer Al was replaced by three H. Its back is bare and relaxed. Here its cell has 50 Al, 84 O, 20 H and 2 Cl in all, on 1.37 nm², which makes 0.73 of the added species per nm².", "definition": "A binding energy is the energy that takes one electron out of that atom's core shell, with the other electrons relaxed and the nuclei held, as in the main line of an X-ray photoelectron spectrum (XPS). It counts from the clean face's vacuum level, with the substrate's own lines held where they are on the clean face, as spectra are aligned in practice. A measured spectrum counts from the sample's Fermi level, and so lies several eV lower, so it's the distances between the lines here, the substrate's included, that compare with one. A shift is this line less the other, so that a positive one is a higher binding energy. Its initial-state part is the change in the depth of the shell's Kohn–Sham level without a hole, and its final-state part is the rest, which is negative where the hole is better screened. Satellites, multiplets and vibrations are left out.", "method": "Plane-wave PAW DFT in VASP 6.6.1, in r²SCAN, HSE06 and PBEsol, all on that one structure, with a cutoff of 450 eV, real-space projectors, Gaussian smearing of 0.05 eV, the Γ point, and the Coulomb kernel cut off across the vacuum. The PAW files are Al_GW, O, H and Cl_GW. Each energy is the difference of two self-consistent total energies, with and without the hole (ΔSCF). The hole is spherical and has no spin, and the rest of the core is frozen. The runs have no spin. The electron leaves the slab. Our own classical correction turns the thin slab, with a hole in every cell, into a thick solid with one hole. It treats the hole as a charge in a layered dielectric (after Komsa and Pasquarello, Phys. Rev. Lett. 110, 095505, 2013), whose permittivity is the slab's own answer to a field in r²SCAN. With a hole the bands' fillings are held, with few or no empty bands, so VASP's warnings of too few bands and of their order are expected. The energy is minimised until a step gains under 3 meV, or for at most 16 steps (twice, if those still gain over 30), in PBEsol from the ground state's orbitals, and then in each other functional from the last one's. That aims at the state which grows out of the ground state, though where the hole pulls an empty level down, electrons can drift into it. Charges are Bader's, from critic2, and count the hole's own. They're only a rough guide to a shift, since a hole makes its atom's basin swell, and the border between two atoms of one element moves easily. So a species' gain of Bader electrons overstates what the hole draws from the slab, most of all where its atom is bonded to the surface. A bond here is a distance within about 0.4 Å of the sum of two covalent radii. For H that is 0.3 Å, so a line's fragment may be named without an H that bridges to the surface.", "scale": "The calculation gives only differences, so each functional is made to match one measured line of each element, which no shift depends on: Al 2p3/2 at 72.7 eV from the Fermi level in aluminium (as given by Preobrajenski et al., 2021), with HSE06 made to match r²SCAN on AlCl3 gas instead; Cl 2p3/2 at 207.39 eV in HCl gas (as given by Beach, 1985); O 1s at 539.9 eV in H2O gas (as given by Ozaki et al., 2016). ", "known_errors": "Our lab check was on OH, water and small molecules on oxides, half of them on TiO₂. r²SCAN missed 14 measured shifts between two lines of one element in one sample by 0.30 eV on average, or 11% of their mean size (HSE06 by 0.31 eV and PBEsol by 0.29 eV), and by 1.1 at most, and had the right sign in 14 of the 14 of 0.2 eV or more. It missed 4 distances between lines of unlike elements by 0.34 eV on average, or 0.16% (HSE06 by 0.26 eV and PBEsol by 0.53 eV), and by 0.5 at most. That met our own marks. It had no case like this one, with such a species on this sort of substrate, so these values' errors may be larger. The scale of Al is set in a metallic crystal, and carries over to other materials less well. On such scales r²SCAN's binding energies of gases were off from measurements by -0.1 to +0.1 eV for Sn, -1.2 to -0.3 eV for Ti, -1.1 to -0.3 eV for Cr, +0.3 to +0.4 eV for Fe and +0.2 to +0.9 eV for Co (at most 0.3%), and no other element was tested. A distance between such a line and another element's has that error too, and shifts between like compounds should be surer. On the molecules by which we chose the PAW files, r²SCAN's shifts differed on average from those of all-electron PySCF, whose whole core relaxes, by 0.15 eV for Al (6%; 6 molecules; 0.09 eV in the final-state part alone), 0.09 eV for Cl (3%; 7 molecules; 0.03 eV in the final-state part alone) and 0.03 eV for O (2%; 8 molecules; 0.05 eV in the final-state part alone). In tests on a few insulators and semiconductors, a line moved by 0.03 eV on average and 0.16 at most with the holes twice as far apart, at the same coverage (21 holes, in PBEsol); by 0.03 eV on average and 0.10 at most with a thicker slab (9 holes, in PBEsol); by 0.01 eV on average and 0.08 at most with a finer k-mesh (15 holes, in PBEsol); by 0.03 eV on average and 0.13 at most with a cutoff of 600 eV and exact projectors (9 holes, in r²SCAN). Between our thin slabs of one compound, the distance of the substrate's own lines from each other varies by up to about 0.4 eV (0.7 in SrTiO₃). No shift of a surface species from a free molecule was checked against measurements, and such a one also has the error of the face's vacuum level. The lines are for this coverage, and include the field of the species in the other cells. In three PBEsol tests outside metals, a quarter of the coverage moved a line by 0.14 to 0.37 eV, or 14 to 27% of the species' change to the vacuum level. A line also depends on its structure: bonds 0.02 Å shorter moved one molecule's Hf 4f by 0.22 eV.", "substrate": {"about": "Its own lines are of a hole on one atom near the clean slab's middle, which is only 4 Å under its outermost atoms, moved by their initial-state shifts to the mean of that element's atoms there.", "binding_energy_eV": {"Al 2p3/2": {"r²SCAN": 77.52, "HSE06": 77.42, "PBEsol": 77.28}, "O 1s": {"r²SCAN": 534.24, "HSE06": 534.16, "PBEsol": 534.34}}, "standard_deviation_of_those_atoms'_levels_in_r²SCAN_eV": {"Al": 0.13, "O": 0.04}, "electronic_permittivity_in_the_slab's_middle_in_r²SCAN": 3.1, "change_of_the_vacuum_level_from_the_clean_face's_in_r²SCAN_eV": 1.41}, "lines": [{"line": "Al 2p3/2", "atom": "Al1", "which_is": "Al in AlCl2, bonded to 2 Cl, and to 3 O of the surface", "atoms_like_it_with_itself": 1, "bond_lengths_ang": {"Cl": [2.27, 2.29], "surface O": [1.73, 1.92, 1.97]}, "height_over_the_clean_face's_outermost_heavy_atom_ang": 1.0, "binding_energy_eV": {"r²SCAN": 78.68, "HSE06": 78.61, "PBEsol": 78.43}, "shifts": [{"from": "the substrate's own line", "eV": {"r²SCAN": 1.16, "HSE06": 1.2, "PBEsol": 1.15}, "initial-state_part_in_r²SCAN_eV": 0.99, "final-state_part_in_r²SCAN_eV": 0.17}, {"from": "free AlCl3's Al bonded to 3 Cl", "eV": {"r²SCAN": -3.96, "HSE06": -4.03, "PBEsol": -3.98}, "initial-state_part_in_r²SCAN_eV": -2.99, "final-state_part_in_r²SCAN_eV": -0.97}], "in_r²SCAN": {"bader_charge_without_and_with_the_hole_e": [2.47, 2.76], "species'_gain_of_bader_electrons_with_the_hole": 0.35, "correction_for_the_hole's_images_already_included_eV": 2.36}}, {"line": "Cl 2p3/2", "atom": "Cl2", "which_is": "Cl in AlCl2, bonded to Al", "atoms_like_it_with_itself": 2, "bond_lengths_ang": {"Al": [2.29]}, "hydrogen_bonds": ["accepted from O, 2.15 Å from the H"], "height_over_the_clean_face's_outermost_heavy_atom_ang": 2.6, "binding_energy_eV": {"r²SCAN": 202.37, "HSE06": 202.32, "PBEsol": 202.46}, "shifts": [{"from": "free AlCl3's Cl bonded to Al", "eV": {"r²SCAN": -4.06, "HSE06": -4.1, "PBEsol": -3.98}, "initial-state_part_in_r²SCAN_eV": -2.95, "final-state_part_in_r²SCAN_eV": -1.11}], "in_r²SCAN": {"bader_charge_without_and_with_the_hole_e": [-0.81, 0.01], "species'_gain_of_bader_electrons_with_the_hole": 0.15, "range_of_the_like_atoms'_initial-state_shifts_from_this_one_eV": [0.0, 0.13], "correction_for_the_hole's_images_already_included_eV": 2.5}}, {"line": "O 1s", "atom": "O3", "which_is": "surface O bonded to H and 2 Al, and to Al of the species", "atoms_like_it_with_itself": 2, "bond_lengths_ang": {"H": [0.97], "Al": [1.88, 2.19], "species Al": [1.92]}, "height_over_the_clean_face's_outermost_heavy_atom_ang": 0.1, "binding_energy_eV": {"r²SCAN": 536.6, "HSE06": 536.52, "PBEsol": 536.55}, "shifts": [{"from": "the substrate's own line", "eV": {"r²SCAN": 2.36, "HSE06": 2.37, "PBEsol": 2.21}, "initial-state_part_in_r²SCAN_eV": 1.75, "final-state_part_in_r²SCAN_eV": 0.61}], "in_r²SCAN": {"bader_charge_without_and_with_the_hole_e": [-1.54, -0.95], "range_of_the_like_atoms'_initial-state_shifts_from_this_one_eV": [0.0, 0.05], "correction_for_the_hole's_images_already_included_eV": 2.24}}, {"line": "O 1s", "atom": "O4", "which_is": "surface O bonded to 2 Al, and to Al of the species", "atoms_like_it_with_itself": 1, "bond_lengths_ang": {"Al": [1.79, 1.89], "species Al": [1.73]}, "height_over_the_clean_face's_outermost_heavy_atom_ang": 0.0, "binding_energy_eV": {"r²SCAN": 534.12, "HSE06": 534.03, "PBEsol": 534.21}, "shifts": [{"from": "the substrate's own line", "eV": {"r²SCAN": -0.12, "HSE06": -0.13, "PBEsol": -0.13}, "initial-state_part_in_r²SCAN_eV": -0.53, "final-state_part_in_r²SCAN_eV": 0.41}], "in_r²SCAN": {"bader_charge_without_and_with_the_hole_e": [-1.65, -0.93], "correction_for_the_hole's_images_already_included_eV": 2.22}}], "agreement_of_the_functionals": {"shifts_whose_sign_they_agree_on": 5, "shifts_whose_sign_they_disagree_on": 0, "their_mean_span": "0.08 eV, or 3% of the shifts' mean size"}, "clean_face's_top_atoms'_binding_energies_in_r²SCAN_eV": ["O bonded to H and 2 Al, 0.0 Å deep: 535.89", "Al bonded to 6 O, 0.9 Å deep: 77.47", "Al bonded to 6 O, 1.2 Å deep: 77.80", "O bonded to 4 Al, 2.2 Å deep: 534.48"], "structure": {"about": "In Å, with z along the outward normal. The atoms with lines are numbered, and the rest of the species and the slab's nearest atoms follow.", "cell_ang": [[12.576, 0.0, 0.0], [-6.288, 10.891, 0.0], [0.0, 0.0, 20.0]], "atoms": ["Al1 0.00 0.00 0.00", "Cl2 0.80 -1.42 1.60", "O3 1.69 -0.32 -0.85", "O4 -1.11 -0.88 -0.99", "Cl -1.11 1.12 1.63", "H 2.18 -0.80 -0.16", "Al -0.74 -2.40 -1.86", "Al 2.87 0.72 -1.88", "Al -2.50 -0.37 -2.16", "O -0.08 1.74 -0.92", "H 0.98 -2.68 -0.14", "Al 1.97 -1.97 -2.28", "H -2.55 1.04 -0.09", "H -0.15 2.32 -0.15", "H -3.51 -1.11 -0.10", "O -2.10 -1.95 -3.13", "O -2.78 1.14 -1.03", "O -3.70 -1.34 -1.01", "O 3.33 -2.40 -1.01", "O 2.46 2.24 -0.99", "O 0.82 -2.86 -1.08", "O 0.41 -1.47 -3.15", "O 1.47 1.15 -3.10", "O 3.13 -0.75 -3.11", "O -1.34 0.80 -3.13", "O 4.38 0.22 -1.02", "O -1.86 -3.55 -0.99", "H 4.10 -1.81 -0.99", "H -1.50 -3.78 -0.13"]}, "run_times": ["the ground state of a slab in VASP, in PBEsol and then r²SCAN and then HSE06, with its answer to a field (156 atoms): 1,440 s on 16 vCPUs (AMD EPYC).", "a core hole of a slab in VASP, in PBEsol and then r²SCAN and then HSE06, 4 runs (156 atoms): 534 to 1,289 s each on 16 vCPUs (AMD EPYC, Intel Xeon)."]}